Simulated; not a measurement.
{"formula": "BaMgSnSb2", "space_group": "Cmc2_1", "property": "phonon spectrum", "method": {"name": "harmonic phonons by finite displacements in r²SCAN+rVV10", "program": "The DFT code for the forces and phonopy 4.13 for the interpolation, with our own scripts for the force constants and sums", "known_error": "In our tests on crystals that r²SCAN makes metals without moments, the entropy at 298 K was typically 2% from the measured one and at worst 13% too low (13 crystals), the highest optical frequency at Γ, without any longitudinal shift, typically 4% and at worst 14% (14), and the zone's boundary wasn't tested."}, "notes": ["The force constants are from frozen waves at 6 distinct wavevectors, on a superlattice that is at least 9 Å across. The softest waves were calculated again with more k-points.", "The electrons are smeared by 0.15 eV, which weakens any anomaly that comes from the Fermi surface.", "On a superlattice under 10 Å across the displacements may be off by 5% or more, since it has few of the long waves on which they rest.", "The sums over the modes are given whether or not the crystal survives to each temperature, and leave out anharmonicity, thermal expansion and the electrons' part.", "The k-points can move a metal's low modes far: in our tests a denser mesh raised one by half in one metal, and made a large imaginary one real in another.", "An instability that the Fermi surface causes between the calculated wavevectors could be missed, as could a weak one to a uniform strain.", "The Debye temperature is that of a Debye spectrum with the same mean frequency, and can lie far from the usual one, which rests on the sound waves.", "The dispersion's lines are in the reciprocal axes of the conventional cell, and run from Γ up to the wave that doubles the primitive cell. A point with * is interpolated, which is least sure for the lowest branches, and can make a real mode imaginary. On a superlattice under 10 Å across, a low mode with * can be off by half or more, as one was in our test of HfVGe.", "Wavevectors q are in the reciprocal axes of the conventional cell. After ≡ comes the shortest equivalent one.", "The values leave out spin–orbit coupling."], "values": {"has_imaginary_modes": false, "highest_frequency_cm-1": 253, "optical_frequencies_at_gamma_cm-1": [43, 51, 53, 56, 61, 68, 68, 74, 74, 81, 84, 87, 93, 99, 101, 109, 117, 118, 121, 122, 125, 204, 208, 222, 224, 239, 247], "frequencies_at_zone_boundary_cm-1": {"q = (1, 0, 0) ≡ (0, 1, 0)": [24, 36, 39, 45, 52, 54, 54, 62, 64, 68, 71, 71, 80, 86, 86, 89, 98, 99, 108, 115, 120, 123, 125, 130, 204, 205, 222, 224, 237, 253], "q = (1/2, 1/2, 0)": [30, 40, 45, 47, 57, 59, 64, 65, 70, 71, 74, 80, 85, 90, 90, 103, 105, 107, 112, 113, 116, 120, 125, 128, 206, 209, 230, 230, 232, 234], "q = (0, 0, 1/2)": [33, 33, 36, 36, 53, 53, 62, 62, 66, 66, 67, 67, 80, 80, 99, 99, 103, 103, 116, 116, 119, 119, 126, 126, 208, 208, 223, 223, 245, 245], "q = (1, 0, 1/2) ≡ (0, 1, 1/2)": [44, 44, 44, 44, 53, 53, 57, 57, 65, 65, 77, 77, 86, 86, 86, 86, 103, 103, 115, 115, 119, 119, 128, 128, 206, 206, 223, 223, 245, 245], "q = (1/2, 1/2, 1/2)": [48, 48, 54, 54, 61, 61, 62, 62, 70, 70, 79, 79, 85, 85, 93, 93, 107, 107, 113, 113, 121, 121, 125, 125, 210, 210, 230, 230, 232, 232]}, "dispersion_cm-1": {"(ζ, 0, 0)": {"ζ = 0": [0, 0, 0, 43, 51, 53, 56, 61, 68, 68, 74, 74, 81, 84, 87, 93, 99, 101, 109, 117, 118, 121, 122, 125, 204, 207, 222, 224, 239, 247], "ζ = 1/2*": [29, 40, 47, 49, 51, 62, 63, 67, 70, 72, 74, 79, 86, 89, 90, 103, 106, 108, 111, 114, 116, 119, 125, 128, 206, 209, 230, 230, 232, 234], "ζ = 1": [24, 36, 39, 45, 52, 54, 54, 62, 64, 68, 71, 71, 80, 86, 86, 89, 98, 99, 108, 115, 120, 123, 125, 130, 204, 205, 222, 224, 237, 253]}, "(0, ζ, 0)": {"ζ = 0": [0, 0, 0, 43, 51, 53, 56, 61, 68, 68, 74, 74, 81, 84, 87, 93, 99, 101, 109, 117, 118, 121, 122, 125, 204, 207, 222, 224, 239, 247], "ζ = 1/2*": [14, 23, 32, 44, 50, 53, 55, 61, 66, 67, 73, 78, 82, 83, 86, 91, 99, 100, 108, 116, 119, 122, 123, 128, 204, 207, 222, 224, 238, 250], "ζ = 1": [24, 36, 39, 45, 52, 54, 54, 62, 64, 68, 71, 71, 80, 86, 86, 89, 98, 99, 108, 115, 120, 123, 125, 130, 204, 205, 222, 224, 237, 253]}, "(0, 0, ζ)": {"ζ = 0": [0, 0, 0, 43, 51, 53, 56, 61, 68, 68, 74, 74, 81, 84, 87, 93, 99, 101, 109, 117, 118, 121, 122, 125, 204, 207, 222, 224, 239, 247], "ζ = 1/4*": [18, 20, 30, 43, 48, 53, 57, 64, 67, 69, 69, 78, 80, 81, 92, 95, 100, 106, 109, 118, 119, 122, 124, 125, 205, 208, 223, 224, 241, 247], "ζ = 1/2": [33, 33, 36, 36, 53, 53, 62, 62, 66, 66, 67, 67, 80, 80, 99, 99, 103, 103, 116, 116, 119, 119, 126, 126, 208, 208, 223, 223, 245, 245]}}, "density_of_states": {"bin_width_cm-1": 20, "percent_of_modes": [0, 4, 16, 19, 15, 16, 9, 0, 0, 0, 7, 11, 2]}, "mean_frequency_cm-1": 110, "mean_frequency_by_element_cm-1": {"Ba": 74, "Mg": 206, "Sn": 84, "Sb": 94}, "debye_temperature_of_the_mean_frequency_K": 212, "widest_gap_cm-1": 74, "branch_groups": [{"branches": 24, "range_cm-1": [0, 130], "kinetic_energy_percent": {"Sb": 47, "Ba": 25, "Sn": 25}}, {"branches": 2, "range_cm-1": [204, 210], "kinetic_energy_percent": {"Mg": 86, "Sb": 12}}, {"branches": 4, "range_cm-1": [222, 253], "kinetic_energy_percent": {"Mg": 88, "Sb": 11}}], "zero_point_energy_meV_per_atom": 20.5, "vibrational_free_energy_meV_per_atom": {"50 K": 19, "100 K": 11, "200 K": -18, "298 K": -59, "600 K": -229, "1000 K": -514}, "vibrational_entropy_J_per_K_mol_atoms": {"50 K": 8.5, "100 K": 20.1, "200 K": 35.3, "298 K": 44.8, "600 K": 62.0, "1000 K": 74.6}, "isochoric_heat_capacity_J_per_K_mol_atoms": {"50 K": 13.1, "100 K": 19.9, "200 K": 23.4, "298 K": 24.2, "600 K": 24.8, "1000 K": 24.9}, "isochoric_specific_heat_at_298_K_J_per_g_K": 0.231, "mean_on_site_force_constant_N_per_m": {"Ba": 51, "Mg": 64, "Sn": 56, "Sb": 76}, "rms_displacement_along_one_axis_at_298_K_Å": {"Ba": 0.122, "Mg": 0.123, "Sn": 0.122, "Sb": 0.115}, "rms_displacement_along_one_axis_at_0_K_Å": {"Ba": 0.043, "Mg": 0.063, "Sn": 0.045, "Sb": 0.043}, "rms_displacement_by_axis_at_298_K_Å": {"Ba": {"a": 0.11, "b": 0.113, "c": 0.14}, "Mg": {"a": 0.118, "b": 0.117, "c": 0.134}, "Sn": {"a": 0.124, "b": 0.123, "c": 0.119}, "Sb": {"a": 0.108, "b": 0.106, "c": 0.129}}}, "structure": {"cell": {"a": 4.845, "b": 18.042, "c": 7.518}, "sites": [["Ba", "4a", 0, 0.186, 0], ["Mg", "4a", 0, 0.4005, 0.1082], ["Sn", "4a", 0, 0.0266, 0.3012], ["Sb", "4a", 0, 0.1722, 0.5026], ["Sb", "4a", 0, 0.4515, 0.4742]], "relaxed_in": "r²SCAN+rVV10", "starting_structure": "a calculated one from the Open Quantum Materials Database"}, "ground_state": {"method": "r²SCAN+rVV10", "program": "dft", "energy_above_hull_meV_per_atom": 78, "magnetic_order": "none"}, "notes_on_the_results": {"notes": ["The zone's boundary is listed only where a wave doubles the cell. The softest mode there has 56% of its kinetic energy on Sb, 28% on Sn and 10% on Ba, and moves the atoms mostly along c."]}, "run_times": {"this_property": ["r²SCAN+rVV10 single point, 92 runs: from 17 s (10 atoms, 256 k-points) to 3.0 min (20 atoms, 384 k-points) on 16 vCPUs, summing to 90 min.", "phonopy, phonon spectrum and thermal properties from given force constants (10 atoms): 2 s on 4 vCPUs (Intel Xeon).", "phonopy, phonon density of states from given force constants (10 atoms): 4 s on 4 vCPUs (Intel Xeon).", "phonopy, phonon dispersion from given force constants (10 atoms): 2 s on 4 vCPUs (Intel Xeon).", "Together these used 24 vCPU-hours."]}}